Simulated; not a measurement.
{"formula": "Th3Si2", "space_group": "P4/mbm", "property": "relaxed structure and ground state", "method": {"name": "r²SCAN", "program": "dft", "spin_orbit_shift_from": {"band gap": "r²SCAN+SOC", "formation energy": "r²SCAN+SOC"}, "in_general": "The crystal is relaxed with density functional theory in a plane-wave PAW code, using r²SCAN, a meta-GGA functional, with spin. DFT starts from a learned potential's guess (PET-MAD or PET-OMat) where that lies near the starting structure, and from the starting structure too where the guess goes far. A few collinear magnetic orders are tried wherever a moment survives, and the relaxation keeps the starting symmetry unless such an order lowers it. All this is at 0 K, for perfectly ordered crystals, without zero-point energy, spin–orbit coupling, a Hubbard U or long-range dispersion forces."}, "notes": ["Thorium has no stable isotope, so this crystal is radioactive."], "values": {"volume_Å3_per_atom": 25.72, "density_g_per_cm3": 9.71, "formation_energy_eV_per_atom": -0.683, "cohesive_energy_eV_per_atom": 6.11, "band_gap_eV": 0.0, "formation_energy_with_spin_orbit_eV_per_atom": -0.694, "band_gap_with_spin_orbit_eV": 0.0, "magnetic_order": "none"}, "structure": {"cell": {"a": 7.856, "c": 4.167}, "sites": [["Th", "2a", 0, 0, 0], ["Th", "4h", 0.1807, 0.6807, 0.5], ["Si", "4g", 0.3877, 0.8877, 0]], "relaxed_in": "r²SCAN", "starting_structure": "a calculated one from the Materials Project", "before_relaxation": {"space_group": "P4/mbm", "cell": {"a": 7.867, "c": 4.156}, "sites": [["Th", "2a", 0, 0, 0], ["Th", "4h", 0.1811, 0.6811, 0.5], ["Si", "4g", 0.3875, 0.8875, 0]]}}, "notes_on_the_results": {"notes": ["Relaxed Th₃Si₂: space group P4/mbm, 10 atoms in the primitive cell, 25.72 Å³ per atom, 9.71 g/cm³", "Neighbours: Th1 has 4 Si at 3.17 Å and 8 Th at 3.56 Å. Th2 has 6 Si (2 at 3.10 and 4 at 3.15 Å) and 11 Th (4 at 3.56 and 7 at 4.02 to 4.17 Å). Si has 1 Si at 2.50 Å and 8 Th (2 at 3.10, 4 at 3.15 and 2 at 3.17 Å).", "Formation energy: −0.683 eV per atom, from fcc Th (space group Fm-3m) and Si (space group Fd-3m).", "Cohesive energy: 6.11 eV per atom, from free atoms. The elements' own are Th 5.94, Si 4.67. Th's measured enthalpy of sublimation is 6.2 eV (the OECD NEA's Chemical Thermodynamics). The method's error in an element's own can carry over to a compound's. The calculated values leave out spin–orbit coupling, which hardly changes the cohesive energy of this crystal, though the value then rounds to 6.12. That estimate combines the change in its formation energy with those in the elements' own cohesive energies.", "Magnetism: no moments. No lower state came from starting with parallel or opposed spins.", "Band gap (r²SCAN): none, so it is a metal. The density of states at the Fermi level, averaged over about 0.1 eV, is 0.81 per eV per atom.", "In r²SCAN it is a metal with spin–orbit coupling and without it. The coupling lowers the density of states at the Fermi level by 0.04 per eV per atom, to 0.77.", "In r²SCAN the coupling lowers the formation energy by 0.011 eV per atom, to −0.694."]}, "run_times": {"this_calculation": ["The learned potential PET-MAD, first guess at the structure, which DFT may not use (10 atoms): 13 s on 4 vCPUs (AMD EPYC).", "r²SCAN single point, 8 runs (10 atoms): from 8 s (160 k-points, light settings) to 60 s (160 k-points, spin-polarised, light settings) on 4 vCPUs, summing to 2.5 min.", "r²SCAN single point, 3 runs (20 atoms, spin-polarised, light settings): from 12 s to 23 s (both of those: 96 k-points) on 16 vCPUs (AMD EPYC), summing to 52 s.", "r²SCAN relaxation (10 atoms, 160 k-points, 5 steps): 5 s on 16 vCPUs (AMD EPYC 9R45).", "r²SCAN single point with band energies (10 atoms, 180 k-points, bands at 108 k-points): 21 s on 4 vCPUs (Intel Xeon 6975P-C).", "r²SCAN single point with density of states (10 atoms, 108 k-points, 864-point k-mesh for the density of states): 32 s on 4 vCPUs (Intel Xeon Platinum 8488C).", "r²SCAN+SOC single point with density of states (10 atoms, 108 k-points, 864-point k-mesh for the density of states): 2.3 min on 4 vCPUs (Intel Xeon Platinum 8488C).", "Together these used 39 vCPU-minutes."]}}